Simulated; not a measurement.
{"formula": "ScPdZnGa", "space_group": "F-43m", "property": "orbital make-up of the electronic states", "method": {"name": "r²SCAN, with Löwdin's projections of the states", "program": "our DFT code", "known_error": "In our tests on 61 crystals, our DFT code and VASP agreed within 0.05 eV on a centre and 1 point on a share nine times in ten, but another choice of orbitals often changes a share by 10 to 60% of itself, and typically moves a centre by 0.1 eV, or by 0.3 for an early metal's d and 0.7 for a metal's p."}, "notes": ["Our DFT code projects the states on free atoms' orbitals, made orthogonal by Löwdin's method, and our own script averages over energy, so counts and shares are approximate.", "A shell's centre is the mean energy of the middle 80% of its filled states, over all its element's atoms, and its marks are the means around their 10% and 90% points. Its count includes its share of the bonds, so a formally empty shell has one too.", "In our tests against measurement (in arXiv:1505.05245 and arXiv:2007.11150), r²SCAN put the d states of Zn and Cd 1.6 to 3.2 eV too high.", "Energies are from the Fermi level, and states are counted down to −12 eV, or −17 for Sc 3d, Zn 3d, Ga 4s and Ga 4p. A shell may have gaps between its marks, so its centre is a mean and needn't be a level. Weight in a distant band can pull a mark far out, and the centre too.", "Densities of states are of both spins, and are converged to about 5%, except beside narrow peaks and in dips. Those at the Fermi level are averaged over about 0.1 eV, so beside a steep edge they take in its tail.", "The rest of the states lies in shells that aren't named, such as most elements' outer s, or in no orbital, as between the atoms. Most metals' empty p shells aren't projected on, so their neighbours' counts and shares take in part of that weight.", "The d shell of Sc is wide enough to take in part of the neighbours' states, so its weight in the filled states and at the Fermi level can be too high."], "values": {"filled_shells": {"Sc 3d": {"electrons_per_atom": 2.1, "centre_eV": -2.19, "lower_mark_eV": -6.1, "upper_mark_eV": -0.2}, "Pd 4d": {"electrons_per_atom": 9.3, "centre_eV": -3.48, "lower_mark_eV": -4.7, "upper_mark_eV": -2.1}, "Zn 3d": {"electrons_per_atom": 9.9, "centre_eV": -7.79, "lower_mark_eV": -8.0, "upper_mark_eV": -7.5}, "Ga 4s": {"electrons_per_atom": 1.3, "centre_eV": -6.98, "lower_mark_eV": -8.9, "upper_mark_eV": -2.0}, "Ga 4p": {"electrons_per_atom": 2.9, "centre_eV": -3.09, "lower_mark_eV": -6.4, "upper_mark_eV": -0.6}}, "states_at_the_fermi_level_per_eV_per_atom": 0.36, "mean_states_per_eV_per_atom_in_ranges_from_the_fermi_level": {"−1.5 to 0 eV": 0.46, "−0.3 to 0 eV": 0.47, "0 to 0.3 eV": 0.28, "0 to 1.5 eV": 0.32}, "shares_at_the_fermi_level_percent": {"Sc 3d": 51, "Ga 4p": 21, "Pd 4d": 12, "Ga 4s": 2, "Zn 3d": 1, "the rest": 14}, "states_at_the_fermi_level_per_eV_per_atom_of_its_element": {"Sc 3d": 0.74, "Pd 4d": 0.17, "Zn 3d": 0.013, "Ga 4s": 0.025, "Ga 4p": 0.3}}, "structure": {"cell": {"a": 6.335}, "sites": [["Sc", "4a", 0, 0, 0], ["Pd", "4c", 0.25, 0.25, 0.25], ["Zn", "4d", 0.75, 0.75, 0.75], ["Ga", "4b", 0.5, 0.5, 0.5]], "relaxed_in": "r²SCAN", "starting_structure": "a calculated one from the Alexandria database"}, "ground_state": {"method": "r²SCAN", "program": "our DFT code", "energy_above_hull_meV_per_atom": 93, "magnetic_order": "none"}, "notes_on_the_results": {"notes": ["Within 1.5 eV of the Fermi level the density of states, per eV and atom and averaged over about 0.1 eV, is highest (0.61) at +1.30 eV. It stays above half of that from +0.98 to +1.48 eV. Within 1.5 eV of the Fermi level it is lowest (0.19) at +0.45 eV."]}, "run_times": {"this_property": ["Our DFT code, r²SCAN single point with density of states (4 atoms, 10×10×10 k-mesh, 18×18×18 k-mesh for the density of states): 32 s on 4 vCPUs (Intel Xeon)."]}}